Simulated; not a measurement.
{"formula": "Rb2KUTe4", "space_group": "P2/m", "property": "Bader charges", "method": {"name": "r²SCAN+rVV10, with Bader's analysis of the density", "program": "our DFT code", "known_error": "In our tests on over 100 crystals, our DFT code's and VASP's mean charges of an element differed by 0.01 e in the median, and by about 0.3 e at most, in perchlorates, where our DFT code's match a calculation with all the electrons."}, "notes": ["Sites are numbered by element in the order of the structure's list, and are given only where an element's atoms differ by 0.05 e or more.", "A Bader charge is not an oxidation state: in a salt it's usually smaller, and in an alloy it also counts how the atoms share the space.", "Our own script averages the atoms' charges, and gives any maximum of the density on a bond between two like atoms of a non-metal or metalloid to those atoms.", "The values leave out spin–orbit coupling.", "The remaining notes are on the crystal's structure and ground state.", "A partly filled 5f shell has several states in r²SCAN, and a calculation can end in one that is up to 0.1 eV per atom above the lowest, with another gap and another ranking of the magnetic orders.", "The ground state's moments on uranium are the spins alone, without the orbital moments that spin–orbit coupling brings. The real moments on uranium, and their order, may be quite different, or they may vanish.", "r²SCAN+rVV10 can choose the wrong magnetic order, or give one to a crystal that really has none."], "caution": "The crystal's structure or ground state is in some doubt; see the notes after the results.", "structure": {"cell": {"a": 8.399, "b": 4.654, "c": 8.667, "beta": 107.26}, "sites": [["Rb", "1a", 0, 0, 0], ["Rb", "1e", 0.5, 0.5, 0], ["K", "1f", 0, 0.5, 0.5], ["U", "1g", 0.5, 0, 0.5], ["Te", "2m", 0.2808, 0, 0.7068], ["Te", "2n", 0.2966, 0.5, 0.3024]], "relaxed_in": "r²SCAN+rVV10", "starting_structure": "a calculated one from the Alexandria database"}, "values": {"mean_charges_e": {"Rb": 0.78, "K": 0.77, "U": 1.79, "Te": -1.03}, "charges_of_unlike_sites_e": {"Rb1": 0.81, "Rb2": 0.76}, "mean_basin_volumes_Å3": {"Rb": 31.2, "K": 21.5, "U": 22.7, "Te": 53.8}}, "ground_state": {"method": "r²SCAN+rVV10", "program": "our DFT code", "energy_above_hull_meV_per_atom": 57, "magnetic_order": "antiferromagnetic"}, "notes_on_the_results": {"notes": ["The remaining notes are on the crystal's structure and ground state.", "In r²SCAN+rVV10, a gap as narrow as this crystal's is often half the real one, or less."]}, "run_times": {"this_property": ["Our DFT code, r²SCAN+rVV10 single point with Bader charges (16 atoms, 144 k-points, spin-polarised): 98 s on 16 vCPUs (Intel Xeon)."]}}